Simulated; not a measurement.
{"formula": "C16H14OS", "space_group": "Pc", "property": "electric field gradients and quadrupole couplings", "method": {"name": "r²SCAN+rVV10", "program": "dft", "known_error": "In our tests on 74 crystals, 83 quadrupole couplings of various elements lay typically 10% from the measured ones, and within 25% four times in five, though small ones can be far off."}, "notes": ["The gradients are for atoms at rest. Vzz is the tensor's principal value of largest size. A coupling is the size of eQVzz/h, for the isotope's tabulated quadrupole moment Q (Stone, IAEA, INDC(NDS)-0833, 2021). A site's number counts its element's sites in the structure's order.", "Our tests had no ²H. Where water or a CH₃, NH₃ or NH₄ group turns, a measured coupling is an average, and can be far smaller.", "The remaining notes are on the crystal's structure and ground state.", "In a crystal of molecules, the gap in r²SCAN+rVV10 was typically 35 to 45% narrower than by G₀W₀ in our tests."], "caution": "Some of these results are doubtful; see the notes after them.", "structure": {"cell": {"a": 7.876, "b": 10.598, "c": 7.823, "beta": 111.31}, "sites": [["C", "2a", 0, 0.0202, 0], ["C", "2a", 0.05, 0.3766, 0.6066], ["C", "2a", 0.0631, 0.2544, 0.1853], ["C", "2a", 0.1766, 0.0665, 0.0853], ["C", "2a", 0.2107, 0.1827, 0.1805], ["C", "2a", 0.3399, 0.3294, 0.8329], ["C", "2a", 0.4011, 0.2131, 0.2578], ["C", "2a", 0.4672, 0.3316, 0.3667], ["C", "2a", 0.5043, 0.1231, 0.2184], ["C", "2a", 0.6705, 0.347, 0.4486], ["C", "2a", 0.7593, 0.4402, 0.386], ["C", "2a", 0.776, 0.2698, 0.5918], ["C", "2a", 0.8566, 0.0925, 0.0092], ["C", "2a", 0.8879, 0.2094, 0.0993], ["C", "2a", 0.9464, 0.4557, 0.4647], ["C", "2a", 0.9645, 0.2828, 0.6712], ["H", "2a", 0.0408, 0.2206, 0.7822], ["H", "2a", 0.0863, 0.3449, 0.2542], ["H", "2a", 0.3338, 0.2278, 0.8065], ["H", "2a", 0.2946, 0.3487, 0.9468], ["H", "2a", 0.4062, 0.4126, 0.2787], ["H", "2a", 0.4099, 0.3341, 0.4755], ["H", "2a", 0.4795, 0.3622, 0.8679], ["H", "2a", 0.6508, 0.1222, 0.2589], ["H", "2a", 0.6816, 0.5021, 0.2742], ["H", "2a", 0.7105, 0.1971, 0.644], ["H", "2a", 0.7178, 0.0586, 0.9448], ["H", "2a", 0.7738, 0.2656, 0.102], ["H", "2a", 0.9762, 0.0694, 0.4283], ["H", "2a", 1.0138, 0.4706, 0.9172], ["O", "2a", 0.2332, 0.3983, 0.6737], ["S", "2a", 0.3787, -0.001, 0.0897]], "relaxed_in": "r²SCAN+rVV10", "starting_structure": "a measured one from the Crystallography Open Database"}, "values": {"sites": {"C1": {"Vzz_1e21_V_per_m2": 2.61, "asymmetry": 0.25}, "C2": {"Vzz_1e21_V_per_m2": -3.55, "asymmetry": 0.24}, "C3": {"Vzz_1e21_V_per_m2": 2.86, "asymmetry": 0.16}, "C4": {"Vzz_1e21_V_per_m2": -2.51, "asymmetry": 0.08}, "C5": {"Vzz_1e21_V_per_m2": 2.19, "asymmetry": 0.34}, "C6": {"Vzz_1e21_V_per_m2": 4.43, "asymmetry": 0.03}, "C7": {"Vzz_1e21_V_per_m2": 1.99, "asymmetry": 0.28}, "C8": {"Vzz_1e21_V_per_m2": 0.79, "asymmetry": 0.81}, "C9": {"Vzz_1e21_V_per_m2": -2.25, "asymmetry": 0.3}, "C10": {"Vzz_1e21_V_per_m2": 2.23, "asymmetry": 0.46}, "C11": {"Vzz_1e21_V_per_m2": 2.77, "asymmetry": 0.19}, "C12": {"Vzz_1e21_V_per_m2": 2.75, "asymmetry": 0.17}, "C13": {"Vzz_1e21_V_per_m2": 2.64, "asymmetry": 0.11}, "C14": {"Vzz_1e21_V_per_m2": 2.76, "asymmetry": 0.13}, "C15": {"Vzz_1e21_V_per_m2": 2.19, "asymmetry": 0.27}, "C16": {"Vzz_1e21_V_per_m2": 2.11, "asymmetry": 0.22}, "H1": {"Vzz_1e21_V_per_m2": 2.89, "asymmetry": 0.08, "isotope": "2H", "quadrupole_coupling_size_MHz": 0.2, "highest_NQR_line_MHz": 0.154}, "H2": {"Vzz_1e21_V_per_m2": 2.89, "asymmetry": 0.06, "isotope": "2H", "quadrupole_coupling_size_MHz": 0.199, "highest_NQR_line_MHz": 0.153}, "H3": {"Vzz_1e21_V_per_m2": 2.65, "asymmetry": 0.08, "isotope": "2H", "quadrupole_coupling_size_MHz": 0.183, "highest_NQR_line_MHz": 0.141}, "H4": {"Vzz_1e21_V_per_m2": 2.7, "asymmetry": 0.09, "isotope": "2H", "quadrupole_coupling_size_MHz": 0.187, "highest_NQR_line_MHz": 0.144}, "H5": {"Vzz_1e21_V_per_m2": 2.64, "asymmetry": 0.04, "isotope": "2H", "quadrupole_coupling_size_MHz": 0.182, "highest_NQR_line_MHz": 0.139}, "H6": {"Vzz_1e21_V_per_m2": 2.63, "asymmetry": 0.04, "isotope": "2H", "quadrupole_coupling_size_MHz": 0.182, "highest_NQR_line_MHz": 0.138}, "H7": {"Vzz_1e21_V_per_m2": 2.77, "asymmetry": 0.09, "isotope": "2H", "quadrupole_coupling_size_MHz": 0.191, "highest_NQR_line_MHz": 0.148}, "H8": {"Vzz_1e21_V_per_m2": 2.95, "asymmetry": 0.07, "isotope": "2H", "quadrupole_coupling_size_MHz": 0.204, "highest_NQR_line_MHz": 0.157}, "H9": {"Vzz_1e21_V_per_m2": 2.85, "asymmetry": 0.06, "isotope": "2H", "quadrupole_coupling_size_MHz": 0.197, "highest_NQR_line_MHz": 0.151}, "H10": {"Vzz_1e21_V_per_m2": 2.87, "asymmetry": 0.06, "isotope": "2H", "quadrupole_coupling_size_MHz": 0.198, "highest_NQR_line_MHz": 0.152}, "H11": {"Vzz_1e21_V_per_m2": 2.86, "asymmetry": 0.07, "isotope": "2H", "quadrupole_coupling_size_MHz": 0.198, "highest_NQR_line_MHz": 0.152}, "H12": {"Vzz_1e21_V_per_m2": 2.89, "asymmetry": 0.06, "isotope": "2H", "quadrupole_coupling_size_MHz": 0.2, "highest_NQR_line_MHz": 0.153}, "H13": {"Vzz_1e21_V_per_m2": 2.84, "asymmetry": 0.08, "isotope": "2H", "quadrupole_coupling_size_MHz": 0.196, "highest_NQR_line_MHz": 0.151}, "H14": {"Vzz_1e21_V_per_m2": 2.9, "asymmetry": 0.06, "isotope": "2H", "quadrupole_coupling_size_MHz": 0.201, "highest_NQR_line_MHz": 0.154}, "O": {"Vzz_1e21_V_per_m2": 17.4, "asymmetry": 0.75, "Vzz_axis": "at 31° to its shortest bond (to C)", "isotope": "17O", "quadrupole_coupling_size_MHz": 10.7, "highest_NQR_line_MHz": 2.96}, "S": {"Vzz_1e21_V_per_m2": 17.5, "asymmetry": 0.79, "isotope": "33S", "quadrupole_coupling_size_MHz": 29.4, "highest_NQR_line_MHz": 16.2}}}, "ground_state": {"method": "r²SCAN+rVV10", "program": "dft", "energy_above_hull_meV_per_atom": 166, "magnetic_order": "none"}, "notes_on_the_results": {"notes": ["By Löwdin's projections, O's p orbital along the axis of Vzz holds 1.25 electrons, and the two across it 1.73 each on average. These counts move charge from anions to cations, so they compare only between sites with like neighbours, and to about 0.03 electron. In our tests such counts followed large changes of a gradient, but not always those of about 10%.", "Where the asymmetry is near 1, Vzz's sign and axis say little.", "The remaining notes are on the crystal's structure and ground state.", "Its volume ends 7% smaller than in the measured structure from which it began. The calculation leaves out thermal and zero-point expansion."]}, "run_times": {"this_property": ["r²SCAN+rVV10 single point with electric field gradients (64 atoms, 60 k-points): 26 s on 16 vCPUs (AMD EPYC).", "r²SCAN+rVV10 single point (64 atoms, 60 k-points): 36 s on 16 vCPUs (AMD EPYC).", "Together these used 17 vCPU-minutes."]}}